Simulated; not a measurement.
{"formula": "InNbO4", "space_group": "P2/c", "property": "the thermal expansion, the Grüneisen parameter, and the volume and bulk modulus when warm", "method": {"name": "quasi-harmonic phonons, starting from the crystal as relaxed in r²SCAN", "program": "The DFT code; the learned potential PET-OMAD; the learned potential PET-MAD; the learned potential PET-OMat", "settings": {"functional": "r2SCAN", "axes": false}, "run_in": "r²SCAN", "by_quantity": ["bulk modulus: r²SCAN, Reuss's bound at 300 K", "Grüneisen parameter: r²SCAN, quasi-harmonic to first order, at 300 K", "heat capacity: r²SCAN, quasi-harmonic to first order, at constant pressure, with the electrons' part, if any, at 300 K", "linear thermal expansion: r²SCAN, quasi-harmonic to first order, at 300 K; a mean over directions", "mean linear thermal expansion: r²SCAN, quasi-harmonic to first order; a mean over directions"], "in_general": "Phonons at a few wavevectors are calculated with the crystal pulled and pushed, after relaxing it in the chosen functional. Grüneisen's relation gives the expansion, at the volume of 0 K. Further anharmonicity and magnetic disorder are left out. For 50 simple crystals at 300 K, PBEsol and r²SCAN were typically 5–10% off measurement, and one time in ten a quarter off (Adachi, 2009; Corruccini and Gniewek, 1961; others). The DFT code gives the forces and stresses. Our own scripts take the compliance and the phonons by finite differences, and sum over the modes. Learned potentials, on structures that they relaxed, usually guide the choice of wavevectors and swelling.", "caveats": ["Learned potentials only chose its wavevectors and screened its stability.", "This first-order formula was chosen here over the full quasi-harmonic one because it matched measured expansions better, and this crystal may have been among those compared."]}, "caution": "Some of these results are doubtful; see the notes after them.", "structure": {"cell": {"a": 4.858, "b": 5.798, "c": 5.153, "beta": 91.02}, "sites": [["In", "2e", 0, 0.1811, 0.25], ["Nb", "2f", 0.5, 0.6782, 0.25], ["O", "4g", 0.2403, 0.1188, 0.5985], ["O", "4g", 0.2851, 0.3974, 0.0615]], "relaxed_in": "r²SCAN", "starting_structure": "a measured one from the Crystallography Open Database"}, "values": {"mean_linear_thermal_expansion_at_300_K_by_r²SCAN_in_10⁻⁶/K": 4.5, "mean_linear_thermal_expansion_from_300_to_1000_K_by_r²SCAN_in_10⁻⁶/K": 5.7, "mean_Grüneisen_parameter_at_300_K_by_r²SCAN": 0.92, "thermal_pressure_coefficient_at_300_K_by_r²SCAN_in_MPa/K": 2.39, "Reuss_bulk_modulus_at_300_K_by_r²SCAN_in_GPa": "177.4 (and 181.6 at 0 K without vibrations)", "heat_capacity_at_constant_pressure_at_300_K_by_r²SCAN_in_J/(K·mol_of_atoms)": 19.1, "volume_at_300_K_with_vibrations_by_r²SCAN_in_Å³_per_atom": "12.19 (and 12.09 without them)", "mean_linear_thermal_expansion_at_300_K_in_the_full_quasi-harmonic_approximation_by_r²SCAN_in_10⁻⁶/K": 4.5, "share_of_the_positive_part_of_the_expansion_at_300_K_that_modes_with_a_negative_Grüneisen_parameter_cancel_by_r²SCAN_in_%": 3}, "notes_on_the_results": {"notes": ["Thermal expansion, quasi-harmonic to first order, in the DFT code with r²SCAN. The phonons are frozen waves at 2 special wavevectors, in supercells of up to 48 atoms, with the crystal pulled and pushed by up to 0.8%. As a check, a set that samples the zone more coarsely (2 special wavevectors, in supercells of up to 24 atoms) gives a mean coefficient of 4.5 × 10⁻⁶/K and a mean Grüneisen parameter of 0.92. Both sets were chosen by the learned potentials PET-OMAD and PET-MAD, which give 4.3 and 4.8 × 10⁻⁶/K for the mean coefficient, on structures that the potentials relaxed and DFT didn't.", "At 300 K the mean linear coefficient is 4.5 × 10⁻⁶/K. The mean coefficient is 1.4 at 100 K, 3.2 at 200 K, 5.1 at 400 K, 5.5 at 500 K, 5.9 at 700 K, 6.1 at 1000 K and 6.2 at 1300 K, and averages 5.7 from 300 to 1000 K. The modes and the stiffness are kept as at 0 K, so a real crystal's coefficient usually rises further when hot.", "At 300 K the coefficient is the mean Grüneisen parameter, 0.92, times the heat capacity, 2.60 J/(K cm³), over three times the bulk modulus, 178.5 GPa by Reuss's bound, all at the volume that zero-point motion gives at 0 K. The first two multiply to the thermal pressure coefficient, by which the pressure rises at fixed volume: 2.39 MPa/K. The full quasi-harmonic approximation, which lets the crystal soften as it swells and here, as a simplification, takes each frequency as a straight line in the strain, gives 4.5 × 10⁻⁶/K, and in insulators tends to overshoot.", "The lowest third of the modes, at 155 cm⁻¹ on average and with 43% of their kinetic energy on In, have a Grüneisen parameter of 0.66, and add 1.3 × 10⁻⁶/K to the mean coefficient. For the middle third (330 cm⁻¹, 79% on O) those are 0.86 and 1.5, and for the highest (605 cm⁻¹, 93% on O) 1.49 and 1.7. In the coarser set of wavevectors the parameters differ from these by up to 0.06, and the frequencies by up to 2%. Modes with a negative Grüneisen parameter cancel 3% of what the rest adds. In the coarser set that share is 7%.", "Zero-point motion changes the static crystal's volume by +0.58%, and warming to 300 K by a further +0.20%, which makes 12.19 Å³ per atom. That takes the bulk modulus from the static crystal's 181.6 GPa to 177.4. The heat capacity at 300 K is 19.0 J/(K·mol of atoms) at constant volume, and 19.1 at constant pressure.", "The calculated modes' frequencies follow, in cm⁻¹ at the volume of 0 K, with each one's Grüneisen parameter under an even pressure in brackets. At q = (0, 1/4, 1/4), which stands for 50.0% of the zone: 67 (0.80), 78 (0.80), 112 (0.89), 122 (0.56), 140 (1.38), 147 (1.44), 151 (−0.19), 174 (0.99), 190 (1.02), 196 (−0.51), 224 (1.24), 229 (0.63), 249 (0.41), 253 (0.09), 283 (0.35), 301 (0.48), 309 (0.57), 315 (0.75), 327 (0.61), 359 (0.65), 364 (0.94), 388 (1.76), 401 (1.51), 439 (1.59), 455 (1.94), 464 (1.42), 496 (1.35), 500 (1.77), 545 (1.76), 579 (1.66), 623 (1.66), 632 (1.54), 690 (1.36), 711 (1.11), 788 (1.02), 796 (1.08). At q = (1/2, 1/4, −1/4), which stands for 50.0% of the zone: 89 (0.58), 94 (−0.15), 116 (1.12), 121 (0.87), 132 (0.74), 141 (0.94), 159 (0.72), 180 (0.51), 198 (0.69), 212 (−0.58), 226 (0.71), 231 (0.62), 249 (0.53), 255 (0.83), 273 (−0.06), 290 (0.77), 294 (0.33), 317 (0.57), 329 (1.29), 339 (0.73), 378 (1.29), 387 (1.73), 407 (2.03), 426 (1.71), 452 (1.46), 463 (1.45), 473 (1.70), 502 (1.27), 553 (1.76), 566 (1.73), 607 (1.47), 623 (1.52), 670 (1.39), 751 (1.05), 781 (1.10), 794 (1.12). Here q is in the reciprocal axes of the conventional cell.", "In DFT the crystal is stable at the wavevectors that were calculated, near the volume that zero-point motion gives it, and hasn't been tested elsewhere. It is stable throughout the zone in the learned potentials PET-OMAD, PET-MAD and PET-OMat, on structures that the potentials relaxed and DFT didn't. Left out are defects, melting and other changes of phase, and any anharmonicity beyond the modes' shift with strain."]}, "run_times": {"this_calculation": ["The learned potential PET-OMAD, relaxation, and quasi-harmonic phonons in supercells (12-atom unit cell): 94 s on 4 vCPUs (AMD EPYC).", "The learned potential PET-MAD, relaxation, and quasi-harmonic phonons in supercells (12-atom unit cell): 2.1 min on 4 vCPUs (AMD EPYC).", "The learned potential PET-OMat, relaxation, and quasi-harmonic phonons in supercells (12-atom unit cell): 94 s on 4 vCPUs (AMD EPYC).", "r²SCAN single point, 64 runs: from 6 s (12 atoms, 144 k-points) to 19 s (24 atoms, 36 k-points) on 4 vCPUs (AMD EPYC), summing to 13 min.", "r²SCAN single point, 72 runs (48 atoms): from 11 s (18 k-points) to 36 s (3×3×3 k-mesh) on 16 vCPUs, summing to 23 min.", "Together these used 7.3 vCPU-hours."]}}